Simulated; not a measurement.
{"formula": "UO2(SeO3)", "space_group": "P2_1/m", "property": "Seebeck coefficient against doping and temperature", "of": {"carriers": "electrons"}, "method": {"name": "Boltzmann equation at a constant relaxation time, on HSE06's bands with spin–orbit coupling, as our own script fitted them to its levels and r²SCAN's", "program": "The DFT code and BoltzTraP2 26.3.1", "known_error": "In our only tests with gaps over 1 eV in r²SCAN, on three oxides and TiCoSb, whose gaps reach 2.2 eV, it fell short of all 14 measured coefficients, typically by a third. Our checks add no k-points between the lines that a note describes, so a value can occasionally be off by several times what they show, above all where many bands cross near an edge, as in a supercell."}, "notes": ["Each mass is that of one parabolic band with as many electrons and the same conductivity or Seebeck coefficient.", "While one sign of carrier conducts, the coefficient depends on how the relaxation time changes with energy, and not on its length. The second set of values has scattering in proportion to the density of states, which in doped crystals missed measurements by more, nearly always falling short, and sometimes had the wrong sign.", "Doping only moves the Fermi level in the static crystal's bands, which is crude at 10²¹ per cm³. Phonon drag and polarons are left out, and whether the crystal can be so doped or so heated isn't calculated.", "The remaining notes are on the crystal's structure and ground state.", "Where empty 5f levels set the gap, that in r²SCAN+rVV10 can be far narrower than a hybrid functional's, and we haven't tested it against measurement.", "With spin–orbit coupling a gap in r²SCAN+rVV10 is usually too narrow, so it needn't be nearer the real one than the gap without."], "caution": "Some of these results are doubtful; see the notes after them.", "structure": {"cell": {"a": 4.231, "b": 9.284, "c": 5.282, "beta": 93.17}, "sites": [["U", "2a", 0, 0, 0], ["Se", "2e", 0.3944, 0.25, 0.6739], ["O", "2e", 0.0191, 0.25, 0.782], ["O", "4f", 0.0159, 0.0961, 0.29], ["O", "4f", 0.4991, 0.6041, 0.1406]], "relaxed_in": "r²SCAN+rVV10", "starting_structure": "a measured one from the Crystallography Open Database"}, "values": {"net_doping_per_cm3": [1e+18, 1e+19, 1e+20, 1e+21], "seebeck_coefficient_microvolt_per_K": {"300 K": [-790, -592, -394, -193], "600 K": [-840, -641, -443, -243], "900 K": [-872, -673, -475, -276]}, "seebeck_coefficient_with_scattering_by_density_of_states_microvolt_per_K": {"300 K": [-757, -559, -361, -164], "600 K": [-823, -625, -426, -228], "900 K": [-861, -663, -465, -266]}, "seebeck_coefficient_by_axis_microvolt_per_K": {"best conducting": {"300 K": [-796, -598, -399, -197], "600 K": [-827, -628, -430, -228], "900 K": [-846, -648, -449, -248]}, "second": {"300 K": [-781, -583, -384, -187], "600 K": [-865, -666, -468, -272], "900 K": [-910, -712, -513, -316]}, "third": {"300 K": [-748, -550, -351, null], "600 K": [null, null, null, null], "900 K": [null, null, null, null]}}, "conductivity_over_relaxation_time_1e18_per_ohm_m_s": {"300 K": [0.00097, 0.0097, 0.096, 0.85], "600 K": [0.00044, 0.0044, 0.044, 0.41], "900 K": [0.00029, 0.0029, 0.029, 0.28]}, "conductivity_over_relaxation_time_by_axis_1e18_per_ohm_m_s": {"best conducting": {"300 K": [0.0019, 0.019, 0.19, 1.7], "600 K": [0.00086, 0.0086, 0.085, 0.79], "900 K": [0.00051, 0.0051, 0.051, 0.48]}, "second": {"300 K": [0.00095, 0.0095, 0.093, 0.8], "600 K": [0.00046, 0.0046, 0.045, 0.43], "900 K": [0.00035, 0.0035, 0.035, 0.34]}, "third": {"300 K": [4.3e-05, 0.00043, 0.0042, null], "600 K": [null, null, null, null], "900 K": [null, null, null, null]}}, "fermi_level_above_the_conduction_band_bottom_eV": {"300 K": [-0.2, -0.14, -0.08, -0.02], "600 K": [-0.45, -0.33, -0.21, -0.09], "900 K": [-0.71, -0.53, -0.35, -0.17]}, "conductivity_mass_in_electron_masses": {"300 K": [29, 29, 29, 33], "600 K": [64, 64, 64, 69], "900 K": [97, 97, 97, 100]}, "seebeck_mass_in_electron_masses": {"300 K": [10, 10, 9.9, 9.1], "600 K": [7.3, 7.3, 7.3, 6.9], "900 K": [6.2, 6.2, 6.2, 6.0]}, "highest_power_factor_over_relaxation_time_1e10_W_per_m_K2_s": {"300 K": 3.2, "600 K": 2.4, "900 K": 2.1}, "doping_at_that_power_factor_per_cm3": {"300 K": 9e+20, "600 K": 1e+21, "900 K": 1e+21}, "seebeck_coefficient_at_that_power_factor_microvolt_per_K": {"300 K": -200, "600 K": -243, "900 K": -276}, "gap_of_these_bands_eV": 3.85}, "ground_state": {"method": "r²SCAN+rVV10", "program": "dft", "energy_above_hull_meV_per_atom": 0, "magnetic_order": "none"}, "notes_on_the_results": {"notes": ["Those differ slightly, which adds to the error of any difference between the runs, and can by itself fail a check.", "The electrons are so heavy that they may hop rather than move in bands, which the calculation assumes.", "The bands are r²SCAN's, corrected by a fit to HSE06's own levels at 56 k-points. Near the edges the fit misses a point that is left out of it by about 10 meV, on average.", "The bands have a gap of 3.85 eV, against a gap of 2.04 eV in r²SCAN with spin–orbit coupling. HSE06 places f bands only roughly, so these results would be unreliable if the narrow f bands of U lay near a band edge, which this calculation doesn't tell.", "Within 0.3 eV of their bottom, the conduction bands have minima at the zone-boundary point k = (0.5, 0, 0) (one valley), at Γ (one valley, 0.02 eV higher), at the zone-boundary point k = (0, 0.5, 0) (one valley, 0.07 eV higher), at the zone-boundary point k = (0.5, 0.5, 0) (one valley, 0.09 eV higher) and further off at other points. Here k is in the reciprocal axes of the conventional cell. Valleys with a barrier of under 15 meV between them count as one. Where two bands cross, the interpolation can make the crossing look like a valley.", "The electrons are so heavy that their band is probably the f band of U, so these values are unreliable.", "The sums count the calculated bands' states within 1.2 eV of the band edges, with BoltzTraP2's limit on the Fermi function's argument (fd._FD_XMAX) set to 60. For the second set, our script finds the mean squared velocity at each energy in bins of 0.005 meV, on up to eight randomly shifted k-meshes.", "BoltzTraP2 interpolated the bands from 630 k-points that symmetry leaves distinct, and misses further points near the edges by about 1 meV. The crystal's lattice planes lie up to 9.3 Å apart, so each k-point near a band edge was put on a line of 16 across the zone, at right angles to those planes. As a check, the sums were repeated with lines of half as many, and with a Fourier series that is smoother from one line to the next, each time with other random shifts. That changes the given tables of Seebeck coefficients and conductivities by 3% or less, with a coefficient's size taken as at least 86 μV/K and at most 500. The values along an axis are null wherever it conducts under 2% as well as the best, since the fit's errors of a few meV can exceed the bands' own dispersion along it.", "The values without an axis are for grains of all orientations side by side. In so low a symmetry the axes are the conductivity's principal ones, which are found anew at each doping and temperature. It can conduct under 5% as well along the third as it does at best, so the coefficient there is of little use.", "The highest power factor is sought among the dopings of 10¹⁷ to 10²¹ per cm³ that give the coefficient the carriers' own sign, and leave the Fermi level within 0.5 eV of the gap. At 600 and 900 K it is still rising at one of those limits."]}, "run_times": {"this_property": ["r²SCAN single point, 2 runs (14 atoms): 16 s (48 k-points) and 52 s (180 k-points) on 4 vCPUs (AMD EPYC).", "r²SCAN single point with band energies (14 atoms, 48 k-points, bands at 109 k-points): 11 s on 16 vCPUs (AMD EPYC).", "r²SCAN single point with band energies (14 atoms, 48 k-points, bands at 30 k-points): 17 s on 4 vCPUs (AMD EPYC).", "r²SCAN+SOC single point with band energies, 4 runs (14 atoms, 48 k-points): from 16 s (bands at 10 k-points) to 20 s (bands at 58 k-points) on 16 vCPUs (AMD EPYC), summing to 72 s.", "Gaussian-process model of a hybrid's correction to the bands, 4 runs: 1 to 2 s each on 4 vCPUs (AMD EPYC), summing to 5 s.", "HSE06+SOC single point with band energies, 3 runs (14 atoms, 16 k-points, light settings): from 7.8 min (bands at 14 k-points) to 9.9 min (bands at 18 k-points) on 16 vCPUs (AMD EPYC), summing to 27 min.", "r²SCAN+SOC single point with band energies, 5 runs (14 atoms, 48 k-points): from 1.8 min (bands at 104 k-points) to 4.4 min (bands at 103 k-points) on 16 vCPUs (Intel Xeon), summing to 14 min.", "BoltzTraP2, band interpolation and Boltzmann transport, 3 runs (14 atoms, 15 bands): from 27 s (350 irreducible k-points) to 50 s (630 irreducible k-points) on 4 vCPUs (AMD EPYC), summing to 1.9 min.", "BoltzTraP2, band interpolation and search for valleys (14 atoms, 15 bands, 120 irreducible k-points): 2 s on 4 vCPUs (AMD EPYC).", "Together these used 12 vCPU-hours."]}}